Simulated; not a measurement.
{"material": "amorphous SiO₂/largely crystalline HfO₂ with an oxide layer of 50% Tb and 50% Tm", "family": "dipole layers between amorphous silica and largely crystalline hafnia", "design": {"dopant": "Tb", "codopant": "Tm", "share": 50}, "added_cations_1e14_per_cm2": {"Tb": 3.63, "Tm": 3.63}, "method": "Learned potentials made this structure. NEP89 quenched the two films, and PET-MAD relaxed them, and then, with every mass set to 25 u, melted the middle of the stack at 5000 K, held it at 3200 K for 4.5 ps, cooled it to 1400 K in 9 ps and then to 100 K, and relaxed it. r²SCAN in our DFT code at 500 eV (PAW, Γ point, dipole correction) then relaxed it for up to 12 steps, towards 0.12 eV/Å. Atoms tagged 0 stayed where the potentials put them, and those tagged 2 moved as one body. The undoped stacks' and crystalline oxides' values were calculated beforehand in our DFT code, with the same PAW files. A threshold shift is the vacuum step of a blank, which is the same stack with a layer of HfO₂, less this stack's. The learned potential is poor for open 4f shells, so it melted Y in place of Tb, and only the DFT relaxation tells the two apart. There Tb is trivalent, with its 4f electrons held in the core, so their levels are left out of the gap. The learned potential is poor for open 4f shells, so it melted Lu in place of Tm, and only the DFT relaxation tells the two apart. There Tm is trivalent, with its 4f electrons held in the core, so their levels are left out of the gap.", "check_against_measurements": "This method missed its check: for six elements, differences between mean shifts were 0.32 V off, where 0.25 was allowed and predicting no change gives 0.44. That supports a large change's direction, and not its size. The other quantities are unchecked. No measured shift was compared for Tb. No measured shift was compared for Tm.", "limits": "There is no silicon channel, gate metal or fixed charge, and the layer was put at the interface by hand. The potentials have no explicit long-range electrostatics. PET-MAD's energies favour large dipoles more than r²SCAN's do, so it probably exaggerates differences between layers. The slab's free faces can set its gap. The melt's height is fixed by an assumed volume for each oxide, which the added thickness mostly repeats.", "note": "This is one small glass. Its step scatters from glass to glass by 0.6 to 1.2 V, depending on the layer, so only the mean of many is a prediction. A state's shares are as our DFT code divides it among the atoms, and another division would give other shares.", "caution": "Some of these results are doubtful; see the notes after them.", "zero_of_the_shifts": "The blank only adds HfO₂ to HfO₂, which should shift nothing, yet its vacuum step lies 0.26 ± 0.05 V from that of the stack with no layer, for an unknown cause. So the zero of these shifts is unsure by about that much, and those from the blank were mostly more negative than the measured ones.", "threshold_shift_of_all_cells_V": {"mean": -0.295, "standard_error": 0.077, "cells": 128, "mean_from_the_stack_with_no_layer": -0.03}, "r2SCAN": {"vacuum_step_hafnia_less_silica_eV": -1.257, "slab_gap_eV": 3.9, "highest_filled_state_shares": {"O": 0.95, "Si": 0.0, "Hf": 0.05, "Tb": 0.0, "Tm": 0.0}, "lowest_empty_state_shares": {"O": 0.51, "Si": 0.01, "Hf": 0.21, "Tb": 0.03, "Tm": 0.24}, "threshold_shift_V": -0.244, "largest_force_left_eV_per_angstrom": 0.044, "dopants": {"Tb": {"effective_coordination_number": 5.16, "oxygen_bond_angstrom": 2.262, "share_of_its_oxygens_on_Si": 0.55, "share_of_its_oxygens_on_Hf": 0.64}, "Tm": {"effective_coordination_number": 5.54, "oxygen_bond_angstrom": 2.215, "share_of_its_oxygens_on_Si": 0.38, "share_of_its_oxygens_on_Hf": 0.81}}, "Si_O_Si_bridges": 40, "oxygens_on_one_Si": 16, "O_O_bonds": 0}, "structure_from_the_learned_potentials": {"cell_angstrom": [10.5, 10.5, 29.0], "elements": "O Si O O O O Si O O O Si O O O Si O O Si O Si O Si O O O Si O Si Si O Si Si O O O O Si O O O O O Si O O O O O Si Si Si Si O O O O O O O O Si O O Si Si Si O O Si O Si O O Hf O Hf Hf Hf Hf O Hf O Hf Hf O O Hf O Hf O Hf O Hf O O Hf O O O Hf O Hf O O O O O O O O O O Hf O O O O O O O O O O O Hf Hf Hf O Hf O O Hf O O O O Hf O Hf O Hf O O O O Tb O O O Tm Tm Tb Tb O O Tm O Tm Tb O O O O O", "tags": "01010000100110100100010101110100001000111101111011010101101111101001001111221122122112121211222211111221222112212122211112221221111212111222212111111111111111111111", "positions_angstrom": [[2.121, 7.28, 5.168], [6.221, 9.584, 9.572], [10.264, 1.556, 7.902], [6.538, 5.442, 13.799], [2.691, 8.242, 7.657], [8.355, 8.876, 6.722], [4.831, 10.38, 6.051], [0.05, 10.174, 5.942], [6.377, 0.688, 9.244], [6.27, 8.581, 8.29], [0.687, 0.964, 6.679], [1.828, 4.008, 12.039], [1.427, 2.503, 9.863], [10.127, 7.461, 5.539], [0.91, 8.07, 11.234], [0.096, 8.623, 7.954], [5.405, 4.219, 6.317], [5.423, 4.925, 10.033], [1.073, 3.748, 7.507], [0.381, 2.865, 8.662], [3.674, 9.359, 5.473], [9.015, 3.239, 10.864], [3.021, 3.514, 5.644], [7.448, 9.252, 10.579], [0.8, 4.905, 5.184], [6.183, 3.246, 16.776], [5.094, 3.624, 15.635], [8.186, 0.56, 14.169], [0.868, 6.426, 5.751], [5.138, 7.37, 13.378], [1.425, 3.586, 5.932], [3.498, 0.993, 8.274], [4.831, 1.484, 5.577], [4.603, 10.494, 7.644], [6.198, 3.518, 9.782], [6.742, 6.724, 6.56], [9.913, 8.779, 6.492], [4.023, 2.496, 7.876], [3.269, 0.645, 9.84], [1.938, 1.438, 12.403], [7.748, 7.537, 12.513], [5.355, 1.661, 11.38], [6.857, 8.356, 6.804], [3.906, 4.686, 10.593], [1.06, 7.352, 12.676], [9.665, 3.645, 9.421], [6.06, 5.96, 11.152], [1.055, 6.288, 7.37], [3.35, 4.594, 12.102], [6.393, 6.624, 12.629], [1.317, 7.613, 8.26], [8.4, 8.876, 11.815], [0.813, 2.128, 5.529], [2.228, 9.108, 11.264], [2.126, 0.716, 7.421], [3.972, 10.192, 12.589], [10.184, 2.574, 11.814], [6.137, 9.443, 5.808], [7.994, 1.994, 10.722], [1.243, 7.269, 9.846], [3.609, 10.045, 10.997], [8.417, 4.415, 11.754], [4.365, 3.819, 13.099], [5.452, 5.758, 6.931], [6.439, 1.967, 10.273], [3.242, 7.932, 6.139], [4.287, 6.706, 6.324], [4.831, 9.192, 10.344], [4.372, 2.923, 6.333], [5.309, 5.519, 8.537], [1.268, 2.561, 11.492], [6.302, 4.351, 18.011], [7.942, 4.559, 20.141], [9.483, 2.977, 19.672], [2.675, 3.376, 21.811], [4.425, 4.79, 22.297], [6.102, 3.113, 19.759], [9.745, 2.857, 16.252], [4.425, 10.038, 22.311], [6.18, 5.902, 22.017], [6.296, 8.735, 19.678], [9.674, 3.373, 21.815], [0.925, 4.788, 22.297], [4.248, 5.92, 18.372], [2.723, 1.766, 18.118], [2.675, 0.65, 22.015], [0.905, 5.631, 18.27], [4.424, 8.664, 23.783], [3.086, 2.902, 16.302], [7.921, 3.415, 23.77], [4.328, 0.405, 18.528], [1.145, 2.292, 16.061], [9.676, 2.122, 23.399], [2.674, 8.624, 21.827], [4.422, 3.418, 23.768], [0.926, 10.036, 22.311], [9.686, 1.418, 17.866], [5.996, 9.921, 18.026], [0.835, 2.1, 19.782], [4.451, 5.579, 14.673], [1.672, 9.395, 14.856], [7.927, 4.788, 22.301], [0.925, 6.222, 23.828], [7.972, 9.755, 20.196], [4.426, 0.979, 23.828], [6.172, 3.378, 21.813], [6.173, 8.626, 21.828], [1.111, 4.625, 20.088], [0.814, 9.957, 20.107], [0.926, 0.978, 23.829], [0.928, 3.417, 23.768], [4.895, 6.115, 16.557], [2.676, 7.369, 23.407], [5.466, 2.039, 17.594], [7.931, 6.222, 23.831], [9.675, 0.645, 22.02], [6.177, 0.651, 22.017], [2.663, 4.498, 15.195], [9.85, 4.324, 14.854], [9.919, 6.545, 19.129], [2.517, 6.978, 18.274], [9.676, 5.9, 22.013], [9.673, 8.622, 21.826], [4.425, 6.224, 23.826], [1.024, 0.461, 18.449], [7.924, 10.036, 22.313], [6.176, 2.126, 23.398], [0.612, 6.586, 16.427], [2.648, 3.158, 19.741], [3.357, 1.417, 15.038], [8.531, 10.059, 12.928], [2.676, 2.127, 23.397], [7.947, 8.094, 18.345], [2.674, 5.903, 22.012], [4.44, 1.953, 19.967], [7.68, 10.243, 15.446], [1.798, 8.304, 16.568], [7.926, 0.977, 23.832], [9.677, 7.369, 23.407], [0.926, 8.664, 23.783], [6.177, 7.371, 23.408], [4.382, 4.563, 20.057], [7.921, 8.662, 23.784], [2.762, 4.333, 17.992], [7.654, 3.064, 16.146], [1.092, 5.746, 14.338], [9.79, 4.144, 17.931], [9.905, 8.665, 11.204], [2.91, 7.178, 15.188], [9.751, 8.551, 19.673], [7.879, 5.953, 18.507], [4.852, 1.649, 13.386], [8.142, 10.178, 17.461], [0.054, 9.334, 17.578], [4.554, 9.758, 20.131], [3.085, 8.265, 13.35], [9.563, 1.391, 14.649], [1.345, 0.89, 14.345], [7.985, 3.823, 13.726], [3.126, 5.955, 12.959], [5.836, 6.83, 19.227], [7.101, 1.714, 13.733], [2.723, 9.815, 17.709], [7.741, 2.03, 19.567]]}, "structure_after_r2SCAN": {"cell_angstrom": [10.5, 10.5, 29.0], "elements": "O Si O O O O Si O O O Si O O O Si O O Si O Si O Si O O O Si O Si Si O Si Si O O O O Si O O O O O Si O O O O O Si Si Si Si O O O O O O O O Si O O Si Si Si O O Si O Si O O Hf O Hf Hf Hf Hf O Hf O Hf Hf O O Hf O Hf O Hf O Hf O O Hf O O O Hf O Hf O O O O O O O O O O Hf O O O O O O O O O O O Hf Hf Hf O Hf O O Hf O O O O Hf O Hf O Hf O O O O Tb O O O Tm Tm Tb Tb O O Tm O Tm Tb O O O O O", "tags": "01010000100110100100010101110100001000111101111011010101101111101001001111221122122112121211222211111221222112212122211112221221111212111222212111111111111111111111", "positions_angstrom": [[2.121, 7.28, 5.168], [6.383, 9.589, 9.55], [10.264, 1.556, 7.902], [6.926, 5.314, 13.662], [2.691, 8.242, 7.657], [8.355, 8.876, 6.722], [4.831, 10.38, 6.051], [0.05, 10.174, 5.942], [6.598, 0.65, 9.1], [6.27, 8.581, 8.29], [0.687, 0.964, 6.679], [2.101, 3.806, 12.172], [1.394, 2.54, 9.881], [10.127, 7.461, 5.539], [1.16, 7.996, 11.202], [0.096, 8.623, 7.954], [5.405, 4.219, 6.317], [5.542, 4.809, 9.95], [1.073, 3.748, 7.507], [0.381, 2.865, 8.662], [3.674, 9.359, 5.473], [9.035, 3.373, 10.739], [3.021, 3.514, 5.644], [7.666, 9.226, 10.482], [0.8, 4.905, 5.184], [6.782, 3.029, 16.602], [5.635, 3.359, 15.501], [8.664, 0.453, 14.06], [0.868, 6.426, 5.751], [5.532, 7.259, 13.251], [1.425, 3.586, 5.932], [3.498, 0.993, 8.274], [4.831, 1.484, 5.577], [4.603, 10.494, 7.644], [6.364, 3.447, 9.61], [6.742, 6.724, 6.56], [9.913, 8.779, 6.492], [4.023, 2.496, 7.876], [3.323, 0.682, 9.847], [1.729, 1.216, 12.197], [8.053, 7.395, 12.283], [5.583, 1.54, 11.255], [6.857, 8.356, 6.804], [4.07, 4.414, 10.532], [1.391, 7.225, 12.597], [9.685, 3.744, 9.314], [6.162, 5.865, 11.041], [1.055, 6.288, 7.37], [3.64, 4.37, 12.074], [6.732, 6.459, 12.463], [1.317, 7.613, 8.26], [8.654, 8.788, 11.674], [0.813, 2.128, 5.529], [2.471, 9.023, 11.193], [2.126, 0.716, 7.421], [4.02, 10.284, 12.606], [10.207, 2.913, 11.842], [6.137, 9.443, 5.808], [8.183, 2.002, 10.623], [1.382, 7.187, 9.811], [3.737, 10.109, 10.994], [8.355, 4.525, 11.572], [4.722, 3.63, 13.02], [5.452, 5.758, 6.931], [6.637, 1.915, 10.133], [3.242, 7.932, 6.139], [4.287, 6.706, 6.324], [5.024, 9.302, 10.412], [4.372, 2.923, 6.333], [5.309, 5.519, 8.537], [1.264, 2.549, 11.502], [6.892, 4.143, 17.826], [8.634, 4.315, 19.919], [10.177, 2.758, 19.472], [3.391, 3.126, 21.598], [5.142, 4.54, 22.084], [6.798, 2.856, 19.55], [10.319, 2.662, 16.066], [5.141, 9.788, 22.098], [6.896, 5.652, 21.804], [6.983, 8.482, 19.474], [10.39, 3.122, 21.602], [1.641, 4.538, 22.084], [4.91, 5.696, 18.219], [3.412, 1.551, 17.901], [3.391, 0.4, 21.802], [1.567, 5.404, 18.106], [5.14, 8.414, 23.57], [3.613, 2.74, 16.131], [8.637, 3.165, 23.557], [5.016, 0.153, 18.324], [1.711, 2.116, 15.845], [10.392, 1.872, 23.186], [3.39, 8.374, 21.614], [5.138, 3.168, 23.555], [1.642, 9.786, 22.098], [10.345, 1.247, 17.68], [6.636, 9.619, 17.817], [1.532, 1.878, 19.572], [4.93, 5.465, 14.557], [2.156, 9.145, 14.736], [8.643, 4.538, 22.088], [1.641, 5.972, 23.615], [8.66, 9.53, 19.969], [5.142, 0.729, 23.615], [6.888, 3.128, 21.6], [6.889, 8.376, 21.615], [1.795, 4.381, 19.896], [1.521, 9.741, 19.891], [1.642, 0.728, 23.616], [1.644, 3.167, 23.555], [5.501, 5.915, 16.398], [3.392, 7.119, 23.194], [6.285, 1.749, 17.462], [8.647, 5.972, 23.618], [10.391, 0.395, 21.807], [6.893, 0.4, 21.804], [3.176, 4.383, 15.113], [10.391, 4.16, 14.695], [10.589, 6.3, 18.976], [3.161, 6.75, 18.115], [10.393, 5.65, 21.8], [10.389, 8.372, 21.613], [5.141, 5.973, 23.614], [1.696, 0.26, 18.25], [8.64, 9.786, 22.1], [6.892, 1.876, 23.185], [1.182, 6.405, 16.312], [3.352, 2.913, 19.551], [3.91, 1.227, 14.907], [8.794, 9.918, 12.822], [3.392, 1.877, 23.184], [8.63, 7.855, 18.149], [3.39, 5.652, 21.799], [5.125, 1.706, 19.756], [8.11, 10.196, 15.35], [2.394, 8.094, 16.44], [8.642, 0.727, 23.62], [10.393, 7.118, 23.194], [1.642, 8.414, 23.57], [6.893, 7.121, 23.195], [5.08, 4.316, 19.873], [8.637, 8.412, 23.571], [3.44, 4.114, 17.829], [8.249, 2.969, 15.942], [1.555, 5.58, 14.224], [10.452, 3.946, 17.727], [10.174, 8.614, 11.128], [3.496, 7.026, 15.063], [10.442, 8.322, 19.46], [8.56, 5.712, 18.282], [5.425, 1.547, 13.342], [8.781, 10.016, 17.33], [0.675, 9.153, 17.406], [5.252, 9.523, 19.931], [3.484, 8.097, 13.193], [10.098, 1.175, 14.513], [1.94, 0.644, 14.178], [8.519, 3.74, 13.578], [3.505, 5.792, 12.838], [6.523, 6.584, 19.035], [7.652, 1.662, 13.593], [3.378, 9.593, 17.52], [8.449, 1.786, 19.392]]}, "notes_on_the_results": {"known_limit": "Where our DFT code holds a lanthanide's 4f shell in the core, it uses pslibrary's PAW files with an added f projector. That projector was set by agreement with VASP, so a repeat in VASP isn't wholly independent. "}, "run_times": ["melt and quench of 2 cells with the learned potential PET-MAD, 64 runs (164 atoms): 1,967 to 5,433 s each on 4 vCPUs (AMD EPYC, Intel Xeon).", "r²SCAN relaxation in our DFT code, 128 runs (164 atoms): 155 to 978 s each on 16 vCPUs (AMD EPYC, Intel Xeon).", "HSE06 single point in our DFT code, 4 runs (164 atoms): 608 to 1,750 s each on 16 vCPUs (AMD EPYC, Intel Xeon)."]}